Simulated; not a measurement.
{"formula": "Nb2CTeSe", "space_group": "P3m1", "property": "electron–phonon coupling and superconductivity", "method": {"name": "An attempt at harmonic phonons and their coupling to the electrons by linear response in PBEsol, with spin–orbit coupling, and then at the isotropic Eliashberg equations, with an assumed μ* of 0.13, the conventional value (arXiv:cond-mat/9604124), which we take at the phonons' root mean square energy", "program": "dft"}, "notes": ["With an eighth of the points on the mesh for the Fermi surface, λ comes out within 1%. The full mesh's density of states is within 3% of the converged one. The phonons' own mesh wasn't refined. At q = (0, 0, 0.5) and q = (0.5, 0, 0.5) in the reciprocal axes of the cell that is given, where a distortion would double the primitive cell, the phonons are merely interpolated, so an instability there could be missed.", "The second relaxation and the linear response have no dispersion forces.", "The second relaxation has no spin–orbit coupling.", "It's in PBEsol since we don't run r²SCAN's linear response with spin–orbit coupling."], "caution": "Some of these results are doubtful; see the notes after them.", "structure": {"cell": {"a": 3.366, "c": 9.425}, "sites": [["Nb", "1a", 0, 0, 0], ["Nb", "1b", "1/3", "2/3", 0.2412], ["C", "1c", "2/3", "1/3", 0.1241], ["Te", "1a", 0, 0, 0.4612], ["Se", "1b", "1/3", "2/3", 0.8139]], "relaxed_in": "r²SCAN+rVV10", "starting_structure": "a calculated one from the Open Quantum Materials Database"}, "values": {"electron_phonon_coupling_lambda": null, "superconducting_temperature_K": null}, "ground_state": {"method": "r²SCAN+rVV10", "program": "dft", "energy_above_hull_meV_per_atom": 0, "magnetic_order": "none"}, "notes_on_the_results": {"notes": ["No value is given. It is a semimetal or a poor metal, with a plasma energy of 1.5 eV in PBEsol, whose few carriers depend too much on the functional and the mesh.", "The run's numbers follow all the same. They may be far off.", "The DFT code relaxed the crystal again in PBEsol, where its volume is 3.0% smaller. Linear response gave its harmonic phonons and their coupling to the electrons, with spin–orbit coupling, on a mesh that stands for a supercell 15 Å wide. The electrons' smearing of 0.4 eV, with which the phonons were calculated, can hide a weak charge-density wave. For the sums over the Fermi surface, the phonons and their coupling were interpolated onto a much denser mesh.", "Coupling: λ = 0.15, with 0.12 states per eV per atom at PBEsol's Fermi level. The density of states is averaged over much less than 0.1 eV, and a mean over that range differs from it. The phonons that couple have a logarithmic mean of 21.2 meV and a root mean square of 28.1 meV, so λ⟨ω²⟩ = 116 meV². That product goes inversely as the mass of the atoms that move, so it weighs light atoms most, and compares the strength of scattering only between crystals of like masses. The highest phonon is 75.4 meV.", "Phonons under 21.1 meV give half of λ. By wavevector, the 21% of the zone that couples most strongly gives half. The three lowest of the 15 branches give 16%. By the atoms that move, Nb gives 0.07, C gives 0.01, Te gives 0.03 and Se gives 0.04.", "Transition: the isotropic Eliashberg equations give none down to 0.1 K with an assumed repulsion of μ* = 0.13, or even 0.10.", "The coupling makes the electrons 1 + λ = 1.15 times as heavy, and with that their heat capacity over the temperature is γ = 1.57 mJ/(mol K²) per formula unit. The bands alone give a plasma energy of E = 1.5 eV and a Fermi speed of v = 0.36 × 10⁶ m/s, in the mean over directions. With no isotropic transition, no gap, penetration depth or coherence length is given."], "on_the_method": {"known_error": "In our tests on 11 heavy superconductors it gave 0.4 to 3.4 times the measured transition temperatures, and typically 0.8 times. Those runs had passed the checks that this one failed."}}, "run_times": {"this_property": ["PBEsol single point (5 atoms, 144 k-points): 7 s on 4 vCPUs (Intel Xeon).", "PBEsol relaxation, 2 runs (5 atoms): 21 s (484 k-points, 7 steps) and 31 s (1,125 k-points, 5 steps) on 4 vCPUs (Intel Xeon).", "PBEsol+SOC DFPT electron–phonon coupling with its ground state, Boltzmann resistivity and Eliashberg equations (5 atoms, 288 k-points, 36-point q-mesh, 7,776-point fine k- and q-mesh): 1.8 h on 60 vCPUs (Intel Xeon).", "Together these used 107 vCPU-hours."]}}